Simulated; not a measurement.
{"subject": "Segregation of Mo in place of Ru to the coincidence interface of RuAl(110) with Si-terminated 3C-SiC(111)", "series": ["Guests in place of Ru at the coincidence interface of RuAl(110) with Si-terminated 3C-SiC(111), in which the guest changes", "Mo in place of Ru at the interfaces of RuAl (CsCl type), in which the other material or the faces that meet changes"], "method": "Plane-wave PAW r²SCAN, at a cutoff of 450 eV, with no spin–orbit coupling, zero-point energy or entropy. The periodic cell has 316 sites and one guest for every 1.64 nm² of the interface, 12.3 Å from its images. Its size is fixed, and its second interface, whose atoms are held, is 12.6 Å away across the RuAl. The learned potential PET-MAD proposed forms at the interface from 104 starts. r²SCAN relaxed 7 of those forms, mostly the likeliest to be lowest. The perfect crystal, in a cell of 128 sites, was searched likewise. Throughout, the perfect crystal included, the guest replaces one Ru atom. It may prefer another sort of site, which isn't compared here. A guest beside a vacancy wasn't tried, and a large one may lie lower there. Nor was it tried on the sites of the SiC or inside that, where it may lie lower. Relaxations ran to 0.015 eV/Å, looser than the program's default, on 3 k-points with a Gaussian smearing of 0.25 eV. Each energy is a single point on 15 k-points, at a smearing of 0.15 eV, with a search for lower electronic states, extrapolated to no smearing. In those the program solves a few k-points and interpolates to the rest, which isn't its default, and the search's trials take a coarser mesh. The other cells' meshes are about as dense. The other methods are such single points on r²SCAN's lowest structures, scaled to their own volume of RuAl: PBEsol (390 eV, lengths × 0.9975) and RPBE (390 eV, lengths × 1.0131). Neighbours are an element's atoms up to 1.25 times as far as its nearest. A segregation energy is a form's energy less that of the guest's lowest form in the perfect crystal, so a negative one means that the interface binds it. Whether the guest would dissolve or precipitate isn't tested.", "known_errors": "In our tests on 6 cases at interfaces, twice the area moved the lowest segregation energy by 0.04 eV on average (8% of the mean size, and at most 0.11 eV), and the change in the work of separation by 0.07 eV on average (8% of the mean size, and at most 0.18 eV). Harder searches on other potentials found a form over 0.05 eV lower, in the bulk or at the interface, in none of 20 random cases, and on the faces in 4 of 20. None of those tests had a compound wire or SiO2. ", "lab_check": "Too few measurements could be compared to pass or fail our segregation energies at interfaces. Against the only one, a loosely measured enthalpy at Al's interface with Al₂O₃, r²SCAN bound the guest too weakly, by 57% of the measured size.", "clean_interface": {"method": "r²SCAN", "surface_cells_of_wire_and_partner": [13, 20], "angle_between_their_shortest_lattice_vectors_deg": 16.1, "wire_strain_percent": 0, "partner_principal_strains_percent": [0.8, -1.3], "wire_thickness_A": 12.6, "partner_thickness_A": 10.4, "wire_atoms_in_a_full_layer": 26, "wire_atoms_added_at_the_interface": 0, "wires_outer_layers": [{"atoms": 26, "spacing_from_the_partners_first_layer_A": 2.27}], "pairs_across_the_interface": {"Al-C": {"shortest_A": 3.01}, "Al-Si": {"shortest_A": 2.57, "within_2.78_A": {"pairs_per_nm2": 5.5, "mean_A": 2.66}}, "Ru-C": {"shortest_A": 2.39, "within_2.66_A": {"pairs_per_nm2": 2.4, "mean_A": 2.45}}, "Ru-Si": {"shortest_A": 2.36, "within_3.08_A": {"pairs_per_nm2": 14.7, "mean_A": 2.55}}}, "work_of_separation_J_m2": 3.78, "work_of_parting_one_layer_within_the_wire_J_m2": 4.19, "found_by": "learned potentials' searches over translations and the number of the wire's formula units, with the lowest forms relaxed in r²SCAN. The orientation and termination were chosen, and the interface was kept sharp."}, "doubts": ["Some of these results are doubtful; see the notes after them."], "in_the_perfect_crystal": [{"form": "in place of Ru", "r²SCAN": {"site_without_the_guest": {"neighbours": "8 Al at a mean 2.58 Å and 6 Ru at a mean 2.98 Å", "Voronoi_volume_A3": 13.3}, "guest_to_neighbours_A": {"Ru": [2.61, 2.68, 2.86, 2.92, 3.04, 3.08], "Al": [2.65, 2.66, 2.72, 2.73, 2.74, 2.74, 2.79, 2.8]}, "guest_Voronoi_volume_A3": 14.2, "largest_move_of_the_host_A": 0.23, "guest_Bader_charge_e": -0.12, "guest_Hirshfeld_moment_muB": 0.0}, "PBEsol": {"guest_Hirshfeld_moment_muB": 0.0}, "RPBE": {"guest_Hirshfeld_moment_muB": 0.0}}], "at_the_interface": [{"form": "in place of Ru, 0.7 Å from the plane", "such_places_per_nm2": 0.61, "r²SCAN": {"site_without_the_guest": {"neighbours": "1 C at a mean 2.39 Å, 3 Si at a mean 2.58 Å, 6 Al at a mean 2.77 Å and 4 Ru at a mean 3.18 Å", "Voronoi_volume_A3": 14.5}, "guest_to_neighbours_A": {"C": [2.4], "Si": [2.54, 2.6, 2.68], "Al": [2.64, 2.66, 2.78, 2.8, 2.86, 3.01], "Ru": [2.85, 3.14, 3.27, 3.36]}, "guest_Voronoi_volume_A3": 14.8, "largest_move_of_the_host_A": 0.1, "guest_Bader_charge_e": -0.3, "guest_Hirshfeld_moment_muB": 0.32, "segregation_energy_eV": -0.52}, "PBEsol": {"guest_Hirshfeld_moment_muB": 0.0}, "RPBE": {"guest_Hirshfeld_moment_muB": 0.0}}, {"form": "in place of Ru, 0.7 Å from the plane", "such_places_per_nm2": 0.61, "r²SCAN": {"site_without_the_guest": {"neighbours": "3 Si at a mean 2.59 Å, 1 C at a mean 2.42 Å, 6 Al at a mean 2.75 Å and 4 Ru at a mean 3.16 Å", "Voronoi_volume_A3": 14.3}, "guest_to_neighbours_A": {"C": [2.38], "Si": [2.5, 2.67, 2.67], "Ru": [2.6, 3.17, 3.19], "Al": [2.6, 2.73, 2.82, 2.88, 2.93, 2.99]}, "guest_Voronoi_volume_A3": 14.7, "largest_move_of_the_host_A": 0.33, "guest_Bader_charge_e": -0.16, "guest_Hirshfeld_moment_muB": 0.0, "segregation_energy_eV": -0.42}}, {"form": "in place of Ru, 0.6 Å from the plane (the roomiest site)", "such_places_per_nm2": 0.61, "r²SCAN": {"site_without_the_guest": {"neighbours": "1 C at a mean 2.39 Å, 3 Si at a mean 2.58 Å, 6 Al at a mean 2.77 Å and 4 Ru at a mean 3.22 Å", "Voronoi_volume_A3": 14.6}, "guest_to_neighbours_A": {"C": [2.43], "Si": [2.48, 2.57, 2.78], "Al": [2.59, 2.61, 2.74, 2.82, 2.88, 2.97], "Ru": [3.09, 3.12, 3.17, 3.46, 3.83]}, "guest_Voronoi_volume_A3": 14.8, "largest_move_of_the_host_A": 0.09, "guest_Bader_charge_e": -0.47, "guest_Hirshfeld_moment_muB": 0.54, "segregation_energy_eV": -0.37}}, {"form": "in place of Ru, 0.7 Å from the plane", "such_places_per_nm2": 0.61, "r²SCAN": {"site_without_the_guest": {"neighbours": "2 Si at a mean 2.72 Å, 6 Al at a mean 2.61 Å, 4 Ru at a mean 2.98 Å and 2 C at a mean 3.33 Å", "Voronoi_volume_A3": 14.2}, "guest_off_that_site_A": 0.64, "guest_to_neighbours_A": {"C": [2.43], "Si": [2.46, 2.68, 2.8], "Al": [2.51, 2.74, 2.82, 2.9, 3.04, 3.05], "Ru": [2.61, 3.11, 3.15]}, "guest_Voronoi_volume_A3": 14.9, "largest_move_of_the_host_A": 0.38, "guest_Bader_charge_e": -0.17, "guest_Hirshfeld_moment_muB": 0.0, "segregation_energy_eV": -0.28}}, {"form": "in place of Ru, 0.8 Å from the plane", "such_places_per_nm2": 0.61, "r²SCAN": {"site_without_the_guest": {"neighbours": "2 Si at a mean 2.50 Å, 6 Al at a mean 2.69 Å, 1 C at a mean 2.60 Å and 4 Ru at a mean 3.15 Å", "Voronoi_volume_A3": 14.4}, "guest_to_neighbours_A": {"Si": [2.46, 2.59, 2.96], "C": [2.47], "Al": [2.54, 2.64, 2.82, 2.84, 2.87, 2.91], "Ru": [3.0, 3.13, 3.28, 3.39, 3.62]}, "guest_Voronoi_volume_A3": 15.0, "largest_move_of_the_host_A": 0.2, "guest_Bader_charge_e": -0.56, "guest_Hirshfeld_moment_muB": 0.1, "segregation_energy_eV": -0.05}}, {"form": "in place of Ru, 1.1 Å from the plane", "such_places_per_nm2": 0.61, "r²SCAN": {"site_without_the_guest": {"neighbours": "1 Si at a mean 2.36 Å, 6 Al at a mean 2.60 Å, 4 Ru at a mean 2.96 Å and 3 C at a mean 3.51 Å", "Voronoi_volume_A3": 14.1}, "guest_to_neighbours_A": {"Ru": [2.48, 2.82, 2.89, 3.03], "Si": [2.5], "Al": [2.65, 2.71, 2.72, 2.72, 2.72, 2.75], "C": [3.33, 3.73, 3.85]}, "guest_Voronoi_volume_A3": 14.8, "largest_move_of_the_host_A": 0.19, "guest_Bader_charge_e": -0.16, "guest_Hirshfeld_moment_muB": 0.0, "segregation_energy_eV": 0.04}}, {"form": "in place of Ru, 3.3 Å from the plane (the tightest site)", "such_places_per_nm2": 0.61, "r²SCAN": {"site_without_the_guest": {"neighbours": "8 Al at a mean 2.55 Å and 6 Ru at a mean 3.00 Å", "Voronoi_volume_A3": 12.9}, "guest_to_neighbours_A": {"Ru": [2.54, 2.56, 2.95, 2.97, 3.14], "Al": [2.59, 2.61, 2.69, 2.73, 2.73, 2.73, 2.76, 2.76]}, "guest_Voronoi_volume_A3": 13.9, "largest_move_of_the_host_A": 0.26, "guest_Bader_charge_e": -0.28, "guest_Hirshfeld_moment_muB": 0.0, "segregation_energy_eV": 0.24}}], "lowest_form": {"segregation_energy_eV": {"r²SCAN": -0.52, "PBEsol": -0.64, "RPBE": -0.55}, "agreement": "The methods agree on the sign. In r²SCAN, PBEsol and RPBE the interface binds the guest. They span 0.12 eV, or 19% of the largest."}, "cohesion": {"method": "The cell is parted between its two materials by 13 Å of vacuum, with a dipole correction, and relaxed. The change in the work of separation is the guest's energy on the faces less that in its lowest form at the interface (Rice and Wang's measure), so a positive one strengthens it and a negative one embrittles it. This is ideal brittle parting, with no plasticity, and it matters only as far as the guest gathers there. r²SCAN relaxed 4 of the potential's forms on the faces. The two materials stay joined at the cell's second interface.", "lab_check": "This sort missed its lab check, of the sign of a guest's effect on adhesion. With the guest in the lowest form that counted on either face, r²SCAN (in some cases r²SCAN+rVV10) had the right sign in 12 of 13 cases where it lowers a measured adhesion, and in 6 of 11 where it raises one (3 of 11 before we found values on oxides' faces unsound, and stopped counting them). With the guest kept on the wire's face those were 9 of 13 and 9 of 11. Most of the measurements are loose, and a bare face can be far more reactive than a real one.", "doubts": ["Some of these results are doubtful; see the notes after them."], "with_the_guest_on_the_face_of_the_wire": {"form": "in place of Ru, 1.7 Å beneath the outermost plane of the face of RuAl", "r²SCAN": {"site_without_the_guest": {"neighbours": "8 Al at a mean 2.57 Å and 6 Ru at a mean 2.98 Å", "Voronoi_volume_A3": 13.2}, "guest_off_that_site_A": 0.39, "guest_to_neighbours_A": {"Ru": [2.4, 2.41, 2.91, 2.94], "Al": [2.73, 2.74, 2.75, 2.75, 2.76, 2.76, 2.89, 2.89]}, "guest_Voronoi_volume_A3": 14.3, "largest_move_of_the_host_A": 0.48, "guest_Bader_charge_e": 0.18, "guest_Hirshfeld_moment_muB": 0.01, "change_in_work_function_eV": -0.05, "segregation_energy_eV": -0.93}, "PBEsol": {"guest_Hirshfeld_moment_muB": 0.0}, "RPBE": {"guest_Hirshfeld_moment_muB": 0.0}, "change_in_work_of_separation_eV_per_guest": {"r²SCAN": -0.41, "PBEsol": -0.33, "RPBE": -0.32}, "at_this_coverage": {"r²SCAN": {"J_m2": -0.04, "percent_of_the_clean_work": -1.1}}, "agreement": "The methods agree on the sign. In r²SCAN, PBEsol and RPBE it lowers the work of separation of the interface. They span 0.09 eV, or 22% of the largest."}, "with_the_guest_on_the_face_of_the_other_material": {"form": "1.6 Å beyond the outermost plane of the face of SiC, with one Ru site left empty on the other face", "r²SCAN": {"site_without_the_guest": {"neighbours": "6 Al at a mean 2.58 Å and 4 Ru at a mean 2.98 Å"}, "guest_to_neighbours_A": {"C": [2.23], "Si": [2.42, 2.42, 2.42]}, "largest_move_of_the_host_A": 0.29, "guest_Bader_charge_e": 0.28, "guest_Hirshfeld_moment_muB": 1.72, "change_in_work_function_eV": -0.65, "segregation_energy_eV": 0.6}, "PBEsol": {"guest_Hirshfeld_moment_muB": 1.24}, "RPBE": {"guest_Hirshfeld_moment_muB": 1.5}, "change_in_work_of_separation_eV_per_guest": {"r²SCAN": 1.13, "PBEsol": 1.35, "RPBE": 1.12}, "at_this_coverage": {"r²SCAN": {"J_m2": 0.11, "percent_of_the_clean_work": 2.9}}, "agreement": "The methods agree on the sign. In r²SCAN, PBEsol and RPBE it raises the work of this parting, which isn't the easiest. They span 0.23 eV, or 17% of the largest."}, "notes_on_the_results": {"doubts": ["In r²SCAN, PBEsol and RPBE, on the faces, the cell without the guest is magnetic, and the guest can change its moments."]}}, "structure": {"about": "The lowest form at the interface, relaxed in r²SCAN, in Å, from the guest outwards. The interface is normal to z.", "cell": [[-8.948, 8.436, 0.0], [-5.965, -12.655, 0.0], [-0.541, -0.177, 22.971]], "atoms": "Mo 0.00 0.00 0.00; C -0.11 -0.05 2.40; Si 1.67 -0.55 1.84; Si -0.64 1.68 1.88; Al -1.34 2.18 -0.61; Al -1.30 -2.25 -0.58; Si -1.41 -1.31 1.87; Al 1.65 2.14 -0.64; Al 1.75 -2.13 -0.50; Ru -2.82 0.08 -0.42; Al -1.25 0.01 -2.57; Al 1.71 0.03 -2.47; Ru 3.13 0.11 -0.17; Ru 0.25 -2.07 -2.53; Ru 0.22 2.10 -2.61; C 2.88 0.79 2.38; Si 2.29 2.51 1.86; C 0.59 2.94 2.51; C 2.07 -2.22 2.51; Si 0.80 -3.47 1.81; C -0.91 -2.99 2.52; C -2.38 2.06 2.50; Si -3.60 0.78 1.79; C -3.15 -0.92 2.49; Ru 0.28 -4.23 -0.42; Ru 0.19 4.23 -0.54; Ru -2.73 -2.10 -2.61; Si -0.13 -0.07 4.35; Ru -2.74 2.14 -2.65; Ru 3.23 -2.02 -2.55; Ru 3.26 2.13 -2.52; Ru 0.26 0.02 -4.66; Al -4.24 -2.03 -0.66; Al -4.15 2.24 -0.60; Al -4.20 0.03 -2.63; Si 0.08 4.65 1.79; Si 4.68 0.28 1.75; Si 3.79 -2.73 1.86; Al -1.25 -4.22 -2.54; Si -2.89 3.76 1.84; Ru -2.68 4.30 -0.49; Si -2.14 -4.24 1.82; Ru -2.84 -4.24 -0.44; Al 4.70 -2.02 -0.55; Al -1.25 4.25 -2.66; Ru 3.27 4.02 0.06; Al 1.78 -4.18 -2.51; C 1.11 1.20 4.95; Al 1.77 4.20 -2.56; Si 2.85 0.77 4.33; Al -1.23 -2.10 -4.67; Si -4.41 -2.21 1.89; Si 0.59 2.91 4.38; Al 4.84 2.09 -0.56; C 0.36 -1.75 5.01; Ru 3.30 -4.17 -0.33; Si 2.08 -2.20 4.38; C -1.87 0.35 4.98; Al -1.23 2.14 -4.74; Al 4.74 0.04 -2.47; Si -2.38 2.05 4.38; Si -0.90 -3.00 4.39; Al 1.74 -2.09 -4.67; Ru -2.72 0.02 -4.69; Al 1.75 2.13 -4.68; Si -3.14 -0.91 4.39; Ru 3.24 0.03 -4.63; Ru -5.67 0.04 -0.43; C 3.56 3.77 2.43; C 5.02 -1.39 2.52; C -1.64 5.05 2.49; C 1.35 -5.13 2.52; C -5.36 1.23 2.40; C -3.87 -3.85 2.57; C 3.32 -0.92 4.99; C -1.13 3.32 5.01; C -2.62 -2.59 5.05; Ru 0.26 -4.21 -4.62; Ru 0.27 4.24 -4.70; Ru 6.34 -0.03 -0.26; Al -1.30 -6.28 -0.52; Al 1.72 6.18 -0.51; Al -1.12 6.38 -0.60; C 5.78 1.62 2.51; Si 5.29 3.30 1.88; Si 3.10 -5.44 1.83; Al 1.85 -6.23 -0.60; Al -4.23 4.29 -2.55; Al -4.25 -4.20 -2.69; C 1.31 5.91 2.51; Si 3.03 5.52 1.93; Si 0.09 -6.34 1.84; Ru -5.73 -2.06 -2.62; C -1.63 -5.94 2.51; Al -4.21 -2.09 -4.71; C 4.37 -4.31 2.62; Al -4.21 2.13 -4.73; C 4.06 2.05 4.97; C 1.84 4.18 5.00; Si 3.55 3.75 4.38; Al 4.74 4.23 -2.44; Si 5.06 -1.36 4.39; Ru 0.25 -6.34 -2.54; Ru -2.71 -4.22 -4.68; C 2.59 -3.88 5.03; Ru 0.29 6.33 -2.63; Si -1.64 5.02 4.38; C -6.16 -1.79 2.47; Si 1.34 -5.13 4.39; C -0.39 -4.70 5.02; Al -1.24 0.02 -6.77; Ru -2.74 4.25 -4.69; C -4.12 2.44 5.03; Al 4.72 2.12 -4.67; Al 4.73 -2.07 -4.68; Al 1.75 0.01 -6.75; C -4.88 -0.49 4.98; Si -5.36 1.21 4.34; Si -3.87 -3.85 4.43; Ru 3.24 -4.18 -4.64; Si 1.11 1.19 6.86; Ru 3.26 4.23 -4.64; Ru 6.24 2.15 -2.55; Ru 0.23 -2.10 -6.76; Si 0.36 -1.76 6.91; Si -1.87 0.35 6.90; Ru 0.27 2.13 -6.83; Si -2.18 6.78 1.87; Ru -2.74 -6.35 -2.54; Ru -5.73 0.03 -4.68; Ru -2.72 6.39 -2.59; Si 5.80 1.62 4.38; Si 1.33 5.88 4.39; Al -7.16 -2.07 -0.57; Si 4.34 -4.29 4.45; Ru 3.26 -6.30 -2.62; Si -1.64 -5.95 4.40; Ru -2.71 -2.10 -6.80; Ru -2.72 2.13 -6.82; C -0.62 1.61 7.50; C 1.61 -0.49 7.52; Si 3.33 -0.92 6.88; Si -6.13 -1.77 4.37; Si -1.13 3.31 6.90; Ru 6.22 0.04 -4.64; Ru 3.24 -2.09 -6.77; C -1.36 -1.33 7.56; Ru 3.21 2.12 -6.78; Si -2.62 -2.58 6.93; Si 0.80 7.63 1.85; Al -1.23 -6.32 -4.67; Al -4.22 0.02 -6.78; Al -1.24 6.35 -4.71; Al 1.73 -6.31 -4.68; C 6.30 -0.07 5.01; Al -1.22 -4.22 -6.75; C -0.39 6.27 5.05; Al 1.76 6.34 -4.72; Al -1.23 4.24 -6.81; C -3.37 5.41 5.04; Al 1.74 -4.20 -6.75; Al 1.76 4.24 -6.78; C -3.37 -5.55 5.04; C 2.34 2.46 7.49; Ru 0.32 -8.23 0.00; Si 4.07 2.04 6.88; Al 4.73 0.02 -6.77; Si 1.84 4.16 6.90; C -5.61 -3.43 5.04; Si 2.60 -3.87 6.91; C 0.87 -3.46 7.54; Si -0.39 -4.70 6.90; C -3.61 0.75 7.53; C -0.91 7.95 2.60; Si -4.12 2.45 6.92; C 0.61 -8.08 2.39; Si -4.87 -0.49 6.88; Ru 0.46 8.43 -0.45; C 1.84 -6.83 4.98; C 4.58 0.34 7.49; C 0.12 4.57 7.54; C 3.85 -2.60 7.51; Ru 0.24 0.01 -8.86; Al -7.21 -2.09 -4.71; C -2.85 3.72 7.53; Al -1.20 8.46 -2.54; Al 1.74 -8.39 -2.50; C -2.12 -4.29 7.54; C -4.36 -2.17 7.52; Al -4.21 -4.21 -6.78; Si 2.36 -8.53 1.77; Al -4.22 4.24 -6.79; Ru -5.69 -2.10 -6.79; Si -0.90 7.96 4.43; Si 0.60 -8.09 4.35; Al 1.68 -2.11 -8.80; C -1.14 -7.66 4.98; Al -1.26 -2.10 -8.92; Al -1.21 2.13 -8.96; Ru 0.26 -6.33 -6.79; Al 4.73 4.23 -6.79; Ru -2.74 0.04 -8.90; Ru 0.26 6.34 -6.83; Si -0.39 6.27 6.92; Al 1.77 2.11 -8.95; Si -3.37 5.42 6.91; Ru 6.20 2.12 -6.78; Ru 3.24 -0.02 -8.88; Si -3.37 -5.55 6.92; Si -5.61 -3.43 6.91; Si -0.62 1.63 9.40; Si 1.64 -0.51 9.41; Ru 0.25 -8.43 -4.64; Si -1.36 -1.35 9.47; Ru -2.72 -6.32 -6.80; Ru 0.23 8.45 -4.70; Ru -2.72 6.36 -6.81; C 5.33 3.29 7.51; C 3.09 5.41 7.55; Ru 3.22 -6.31 -6.79; Si -1.46 9.55 1.83; Ru 0.25 -4.23 -8.88; C 0.10 -6.40 7.51; C 3.09 -5.58 7.53; Si 1.84 -6.82 6.88; Ru 0.28 4.23 -8.95; Si 2.34 2.42 9.39; C -6.62 -0.08 7.51; Al -4.17 -2.10 -8.88; Al -4.25 2.14 -8.88; Si 0.89 -3.45 9.45; Si -3.62 0.74 9.44; C -0.08 -0.05 10.15; Al 4.65 2.13 -8.83; Ru -2.71 -4.24 -8.88; Ru -2.71 4.23 -8.93; C -2.12 6.68 7.54; Al 4.77 -2.10 -8.88; Ru 3.23 -4.18 -8.90; Si -1.14 -7.67 6.90; Ru 3.22 4.25 -8.92; C 2.88 0.75 10.01; Si 4.60 0.37 9.37; C 2.14 -2.20 9.99; C -2.36 2.03 9.98; Si 0.11 4.56 9.42; C 0.63 2.89 10.04; Si 3.85 -2.59 9.41; C -0.85 -3.06 10.02; Si -2.87 3.72 9.42; Si -2.13 -4.27 9.42; Ru -5.70 0.01 -8.89; C -3.09 -0.95 10.06; Si -4.38 -2.15 9.41; C 0.87 7.54 7.54; Ru 6.20 0.06 -8.96; Al -1.26 8.46 -6.81; Al 1.73 -8.43 -6.79; Al -1.28 -0.03 -10.90; Al -1.21 -6.34 -8.90; Al 1.71 0.01 -10.86; Al -1.22 6.34 -8.93; C 1.09 -9.77 4.99; Al 1.74 -6.32 -8.89; Al 1.74 6.33 -8.93; Si -2.63 8.36 6.90; Ru 0.22 -2.13 -11.01; C 3.60 3.63 10.03; Si 5.33 3.26 9.42; Ru 0.31 2.01 -11.12; Si 3.11 5.35 9.46; C 5.09 -1.32 10.02; Si 0.12 -6.41 9.39; C -1.61 5.00 10.10; Si 3.12 -5.58 9.44; C -3.85 -3.81 10.07; C 1.37 -5.20 10.10; C -5.36 1.14 10.05; Si -6.63 -0.07 9.40; Ru 3.07 -2.10 -10.88; Al -7.16 -2.09 -8.80; Ru -2.78 -2.07 -11.06; Ru -2.67 2.14 -11.08; C 5.85 1.58 10.00; Al -1.19 -4.22 -10.87; C 1.34 5.85 10.07; C -4.59 4.14 9.97; Al -4.24 0.05 -10.96; Ru 3.37 2.07 -11.06; Si -2.14 6.69 9.43; Al -1.19 4.25 -10.92; Al 1.72 -4.25 -10.88; Al 1.73 4.12 -10.96; C -6.11 -1.74 9.99; C -1.66 -5.97 10.11; Al 4.64 -0.10 -11.02; Si 1.09 -9.78 6.89; Si 0.88 7.56 9.43; C -1.38 9.62 7.53; Ru 0.28 8.44 -8.93; Ru 0.25 -8.45 -8.95; Al -4.12 -4.15 -10.90; Al -4.21 4.27 -10.95; Ru -5.71 -2.03 -10.94; Al 4.67 4.23 -10.94; Ru 6.26 2.00 -10.87; C -0.86 7.90 10.05; Ru 0.27 -6.38 -11.15; C 0.56 -8.09 10.04; Ru 0.32 6.38 -11.26; Ru -2.74 6.41 -11.02; Ru 3.29 -6.30 -11.00; Ru 3.21 6.33 -11.14; Si -1.38 9.64 9.44; Al -1.15 8.43 -10.97; Al 1.74 -8.45 -10.97"}, "notes_on_the_results": {"doubts": ["In r²SCAN, at the interface, the cell without the guest is magnetic, which may be an artefact."]}, "run_times": ["relaxations with the learned potential PET-MAD, which propose the guest's sites, 3 runs (128 to 316 atoms): 52 to 809 s each on 16 vCPUs (AMD EPYC, Intel Xeon).", "r²SCAN relaxation, 3 runs (128 atoms): 93 to 218 s each on 8 vCPUs (AMD EPYC).", "r²SCAN single point, with a search for lower electronic states, in the DFT code, 2 runs (128 atoms): 162 to 413 s each on 16 vCPUs (AMD EPYC, Intel Xeon).", "PBEsol stresses of the perfect crystal, for its lattice, in the DFT code (2 atoms): 5 s on 16 vCPUs (AMD EPYC).", "PBEsol single point, with a search for lower electronic states, in the DFT code (128 atoms): 115 s on 16 vCPUs (AMD EPYC).", "PBEsol single point, with a search for lower electronic states, in the DFT code, 5 runs (128 to 316 atoms): 22 to 41 s each on one H100.", "RPBE stresses of the perfect crystal, for its lattice, in the DFT code (2 atoms): 5 s on 16 vCPUs (AMD EPYC).", "RPBE single point, with a search for lower electronic states, in the DFT code (128 atoms): 197 s on 16 vCPUs (AMD EPYC 9755).", "RPBE single point, with a search for lower electronic states, in the DFT code, 5 runs (128 to 316 atoms): 21 to 44 s each on one H100.", "r²SCAN relaxation, 3 runs (316 atoms): 16 to 52 s each on one H200.", "r²SCAN relaxation, 8 runs (316 atoms): 224 to 547 s each on 16 vCPUs (AMD EPYC, AMD EPYC 9755).", "r²SCAN single point, with a search for lower electronic states, in the DFT code, 3 runs (316 atoms): 110 to 324 s each on one H200.", "r²SCAN single point, with a search for lower electronic states, in the DFT code, 13 runs (316 atoms): 80 to 199 s each on one H100.", "PBEsol single point, with a search for lower electronic states, in the DFT code, 2 runs (316 atoms): 38 to 41 s each on one H200.", "RPBE single point, with a search for lower electronic states, in the DFT code, 2 runs (316 atoms): 34 to 41 s each on one H200.", "r²SCAN relaxation, 8 runs (316 atoms): 49 to 100 s each on one H100."]}